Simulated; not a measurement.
{"property": "how strain changes a hop's barrier", "host": "zinc-blende ZnTe", "formula": "ZnTe", "defect": "Ni on a site of Zn paired with a vacancy of Zn", "symbol": "Ni_Zn–v_Zn", "method": "Plane-wave PAW DFT, in a supercell of 256 sites with one k-point away from Γ, Gaussian smearing of 0.01 eV and no symmetry, at 0 K and without vibrations, dispersion or spin–orbit coupling. The starts are the lowest form and the highest saddle of the lowest path for long-range travel that a search with elastic bands had found in r²SCAN, without strain and with an older build. That path keeps the vacancy within 6.0 Å of the guest. r²SCAN relaxed the atoms to 0.005 eV/Å without strain, and to 0.01 at each strain of the series. The saddle, to twice those forces, came from a minimum-mode search that tested its curvature and order once but not its ends, and was mostly followed by relaxations across that mode and our own Newton steps along it. HSE06 and PBEsol each moved the atoms again, without strain. Each method has its own lattice and elastic constants, and its cutoff's middle is 570 eV in r²SCAN, 390 eV in HSE06 and 390 eV in PBEsol. Each relaxed cell was searched for lower electronic states, with an open shell's net spin held. A strained one starts from the unstrained structure and magnetic order, so another form may come lower under strain. Dipoles come from the stress less the perfect supercell's, averaged over the defect's own symmetry. Charged formation energies have Kumagai and Oba's correction, with r²SCAN's static permittivity and its slope in the strain. Their dipoles take the band edge's own slope, in place of the program's estimated offset. A barrier is a plain difference of energies.", "known_error": "This kind missed its check against measurements. The main methods missed five measured migration volumes, all small, by 93% of their mean size on average. Only one was in a host with a gap, germanium, where r²SCAN has the right sign but over twice the size. No saddle's anisotropy was checked. A migration volume can depend on the supercell's size, mostly in oxides and Ge. In r²SCAN a larger supercell changed 13 of 77 migration volumes by over 10% and 0.5 Å³, with a median of 19% among those. Ten of them were among the 32 in oxides, and two among the five in Ge.", "definitions": "Strain and stress are positive in tension. The conventional cell's a lies along x and its b in the plane of x and y, and tensors are listed as xx, yy, zz, yz, xz and xy. The elastic dipole is minus the formation energy's slope in the strain, with the atoms' chemical potentials fixed. The relaxation volume is that energy's slope in the pressure, where 1 Å³ is 6.24 meV/GPa. It's the crystal's change of volume at a fixed number of sites. An atom's listed neighbours are only its nearest, and may leave out bonds that are over about a tenth longer. So these volumes and the series leave out the new site that a vacancy's atom may take elsewhere, which its formation volume and enthalpy would include. A charged defect's values depend on where its electrons go, and have the Fermi level tied to the valence band's top unless they name the conduction band. Where a strain splits either edge, dipoles and slopes take its mean. The barrier is the saddle's energy over the lowest form's, which needn't lie beside it, and leaves out the defect's formation. The migration dipole is the saddle's less the mean over the lowest form's orientations, and a positive migration volume means that pressure raises the barrier. Under biaxial strain the crystal is a film on the named plane with a free face, and under uniaxial stress a bar along the named direction with free sides, both by linear elasticity. Slopes are for the printed orientation under each equivalent plane or direction. The series takes at each sign the one that lowers the energy most, as if the defect could turn, and does so for the form and the saddle separately, so it gives the easiest copy of this hop, which needn't be enough for long-range travel. The barrier's slopes hold only while a strain splits the lowest form's orientations by less than kT.", "notes": ["Another saddle on the path lay within 0.15 eV of this one, and could become the highest under strain.", "This charge needn't be the stable one at a given Fermi level.", "The test that the saddle is of first order didn't settle."], "host_crystal": {"space_group": "F-43m", "a_b_c_Å": {"r²SCAN": [6.114, 6.114, 6.114], "HSE06": [6.146, 6.146, 6.146], "PBEsol": [6.066, 6.066, 6.066]}, "volume_per_atom_Å3": {"r²SCAN": 28.57, "HSE06": 29.02, "PBEsol": 27.9}, "bulk_modulus_GPa": {"r²SCAN": 50, "HSE06": 48, "PBEsol": 50}, "elastic_constants_in_r²SCAN_GPa": {"C11": 72, "C12": 39, "C44": 34}, "band_gap_eV": {"r²SCAN": 1.8, "HSE06": 2.16, "PBEsol": 1.24}, "gap_under_pressure_meV_per_GPa": {"r²SCAN": 100.9, "HSE06": 109.3, "PBEsol": 94.1}}, "lowest_form": {"charge": -2, "net_spin_μB": 2, "structure_in_r²SCAN": {"point_group_within_0.04_Å": "1", "in_words": "One Ni has 4 Te at 2.51 to 2.62 Å, and lies 0.17 Å from a site of Zn, which in the perfect crystal has 4 neighbours at a mean 2.65 Å. A site of Zn, which in the perfect crystal has 4 neighbours at a mean 2.65 Å, is empty, with 4 Te at 2.46 to 2.60 Å from its middle. The largest moments, in μB, are 1.33 on Ni, 0.18 on Te, 0.10 on Te and 0.10 on Te.", "nearest_atoms_Å": ["Ni -1.45 -1.52 -0.04", "Te 2.87 2.94 -1.40", "Te 2.86 0.08 1.46", "Te 0.02 2.95 1.45", "Te -0.11 0.06 -1.44", "Te -3.07 -3.00 -1.43", "Te -0.12 -3.05 1.59", "Te -3.03 -0.07 1.48"]}, "Bader_charges_and_volumes_in_r²SCAN": "Ni +0.43 e and 16.7 Å³; the perfect host's Te -0.61 e and 40.1 Å³; the perfect host's Zn +0.61 e and 17.0 Å³", "elastic_dipole_eV": {"r²SCAN": [-7.8, -6.6, -6.6, -1.6, 0.2, -0.2], "HSE06": [-6.3, -6.3, -6.5, -0.6, -0.6, 0.6], "PBEsol": [-10.5, -9.1, -9.5, -1.9, 0.8, -0.7]}, "relaxation_volume_Å3": {"r²SCAN": -22.6, "HSE06": -21.4, "PBEsol": -30.9}, "relaxation_volume_with_the_Fermi_level_at_the_conduction_band_Å3": {"r²SCAN": -54.9, "HSE06": -56.5, "PBEsol": -61.0}}, "saddle": {"charge": -2, "net_spin_μB": 2, "structure_in_r²SCAN": {"point_group_within_0.04_Å": "m", "in_words": "One Ni has 4 Te at 2.55 to 2.60 Å, and lies 0.17 Å from a site of Zn, which in the perfect crystal has 4 neighbours at a mean 2.65 Å. One Zn lies between the sites, with 1 Te at 2.53 Å and 2 Te at 2.85 Å. A site of Zn, which in the perfect crystal has 4 neighbours at a mean 2.65 Å, is empty, with 2 Te at 2.42 to 2.52 Å and 2 Te at 2.68 to 2.76 Å from its middle. A second has the same distances. The largest moments, in μB, are 1.28 on Ni, 0.17 on Te, 0.17 on Te and 0.11 on Te.", "nearest_atoms_Å": ["Ni -1.08 -2.22 -1.08", "Zn 0.24 0.21 0.24", "Te 3.34 2.41 -2.51", "Te -2.51 2.41 3.34", "Te 0.40 -0.49 3.29", "Te 3.29 -0.49 0.40", "Te 0.41 2.73 0.41", "Te -2.62 -3.55 -2.62", "Te 0.29 -0.58 -2.50", "Te -2.50 -0.58 0.29", "Te 0.46 -3.62 0.46"]}, "Bader_charges_and_volumes_in_r²SCAN": "Ni +0.38 e and 16.1 Å³; Zn +0.69 e and 16.2 Å³", "elastic_dipole_eV": {"r²SCAN": [-8.9, -5.2, -8.9, -1.5, 1.9, -1.5], "HSE06": [-7.6, -4.1, -7.6, -0.7, 2.4, -0.7], "PBEsol": [-12.3, -10.5, -12.3, -2.7, 1.8, -2.7]}, "relaxation_volume_Å3": {"r²SCAN": -24.7, "HSE06": -21.8, "PBEsol": -37.4}, "relaxation_volume_with_the_Fermi_level_at_the_conduction_band_Å3": {"r²SCAN": -57.0, "HSE06": -56.8, "PBEsol": -67.5}}, "hop": {"largest_moves_between_its_ends": "Zn by (2.9, 0.0, -2.9) Å", "barrier_eV": {"r²SCAN": 1.22, "HSE06": 1.25, "PBEsol": 1.04}, "migration_dipole_eV": {"r²SCAN": [-1.9, 1.8, -1.9, -1.5, 1.9, -1.5], "HSE06": [-1.3, 2.3, -1.3, -0.7, 2.4, -0.7], "PBEsol": [-2.6, -0.8, -2.6, -2.7, 1.8, -2.7]}, "migration_volume_Å3": {"r²SCAN": -2.1, "HSE06": -0.3, "PBEsol": -6.5}, "slopes_of_the_barrier": {"meV_per_%_of_biaxial_strain": {"(0 0 1), (1 0 0)": {"r²SCAN": -20, "HSE06": -23, "PBEsol": 5}, "(0 1 0)": {"r²SCAN": 57, "HSE06": 50, "PBEsol": 44}}, "meV_per_%_of_strain_under_uniaxial_stress": {"[1 1 0], [0 1 1]": {"r²SCAN": 6, "HSE06": -5, "PBEsol": 30}, "[1 -1 0], [0 1 -1]": {"r²SCAN": -26, "HSE06": -18, "PBEsol": -25}, "[1 0 -1]": {"r²SCAN": 47, "HSE06": 49, "PBEsol": 40}, "[1 0 1]": {"r²SCAN": 10, "HSE06": 0, "PBEsol": 3}}}, "classical_rates_with_an_assumed_prefactor_of_1e13_per_s": {"at_400_°C": {"log10_of_hops_per_s": {"r²SCAN": 3.8, "HSE06": 3.6, "PBEsol": 5.2}, "factor_at_1_GPa_of_pressure": {"r²SCAN": 1.2, "HSE06": 1.0, "PBEsol": 2.0}, "range_of_the_methods_in_decades": 1.6}}}, "agreement_of_the_methods": "Each of the defect's volumes and slopes has 3 methods. Of the 11 that aren't close to zero, they differ on the sign of 2 (the biaxial slope for the barrier on (0 0 1) and the uniaxial slope for the barrier on [1 1 0]), and their range is a median 31% of the largest size. With r²SCAN in a supercell of 384 sites with its own shape and k-point, the migration volume is -2.1 Å³ against -2.1, which differs by 0% of the host's volume per atom. Its dipole's components change by up to 0.0 eV and its principal values by 0.0, of at most 3.7. The barrier there is 1.22 eV again.", "series_in_r²SCAN": {"hydrostatic_pressure": {"volume_change_%": [-1.5, 0.0, 1.5], "pressure_GPa": [0.77, 0.0, -0.72], "lowest_form": {"mean_distance_from_Ni_to_its_4_nearest_Te_Å": [2.568, 2.581, 2.594], "mean_distance_from_an_empty_site_of_Zn_to_its_neighbours_Å": [2.463, 2.502, 2.541]}, "saddle": {"mean_distance_from_Ni_to_its_4_nearest_Te_Å": [2.56, 2.57, 2.582], "mean_distance_from_an_empty_site_of_Zn_to_its_neighbours_less_any_that_has_left_its_site_Å": [2.564, 2.596, 2.633]}, "barrier_eV": [1.213, 1.225, 1.23]}, "biaxial_strain_on_(0 0 1)_unless_another_is_named": {"strain_%": [-2.0, -1.0, 0.0, 1.0, 2.0], "stress_GPa": [-1.47, -0.71, 0.0, 0.66, 1.27], "volume_change_per_unit_strain": 0.91, "lowest_form": {"plane": ["(0 1 0)", "(0 1 0)", null, "(1 0 0)", "(1 0 0)"], "mean_distance_from_Ni_to_its_4_nearest_Te_Å": [2.564, 2.572, 2.581, 2.589, 2.598], "mean_distance_from_an_empty_site_of_Zn_to_its_neighbours_Å": [2.453, 2.477, 2.502, 2.527, 2.551]}, "saddle": {"plane": ["(0 1 0)", "(0 1 0)", null, "(0 0 1)", "(0 0 1)"], "mean_distance_from_Ni_to_its_4_nearest_Te_Å": [2.555, 2.562, 2.57, 2.576, 2.582], "mean_distance_from_an_empty_site_of_Zn_to_its_neighbours_less_any_that_has_left_its_site_Å": [2.561, 2.577, 2.596, 2.619, 2.64]}, "barrier_eV": [1.109, 1.171, 1.225, 1.202, 1.153]}, "uniaxial_stress_along_[1 1 0]_unless_another_is_named": {"strain_%": [-1.0, 0.0, 1.0], "stress_GPa": [-0.7, 0.0, 0.66], "volume_change_per_unit_strain": 0.45, "lowest_form": {"direction": ["[0 1 1]", null, "[0 1 -1]"], "mean_distance_from_Ni_to_its_4_nearest_Te_Å": [2.577, 2.581, 2.585], "mean_distance_from_an_empty_site_of_Zn_to_its_neighbours_Å": [2.491, 2.502, 2.515]}, "saddle": {"direction": ["[1 0 -1]", null, "[1 -1 0]"], "mean_distance_from_Ni_to_its_4_nearest_Te_Å": [2.568, 2.57, 2.573], "mean_distance_from_an_empty_site_of_Zn_to_its_neighbours_less_any_that_has_left_its_site_Å": [2.586, 2.596, 2.608]}, "barrier_eV": [1.184, 1.225, 1.214]}}, "run_times": ["r²SCAN relaxation and search for lower states of the perfect supercell, in the DFT code, 2 runs (256 to 384 atoms): 479 to 938 s each on 32 vCPUs (AMD EPYC).", "r²SCAN relaxation and search for lower states, in the DFT code, 2 runs (255 to 383 atoms): 3,168 to 4,158 s each on 32 vCPUs (AMD EPYC, AMD EPYC 9755).", "r²SCAN relaxations and searches for lower states under strain of the perfect supercell, in the DFT code, 8 runs (256 atoms): 1,410 to 4,349 s each on 32 vCPUs (AMD EPYC, AMD EPYC 9755, Intel Xeon, Intel Xeon 6975P-C, Intel Xeon Platinum 8124M).", "r²SCAN relaxations and searches for lower states under strain, in the DFT code, in which at least one calculation stopped for want of memory (255 atoms): 10,556 s on 32 vCPUs (Intel Xeon 6975P-C).", "r²SCAN relaxations and searches for lower states under strain, in the DFT code (255 atoms): 14,631 s on 32 vCPUs (Intel Xeon).", "r²SCAN saddle search and search for lower states, in the DFT code, in which at least one calculation stopped for want of memory, 2 runs: 1,063 to 1,094 s each on 32 vCPUs (AMD EPYC 9755, Intel Xeon 6975P-C).", "r²SCAN saddle search and search for lower states, in the DFT code, 2 runs (255 to 383 atoms): 4,027 to 8,031 s each on 32 vCPUs (AMD EPYC).", "r²SCAN saddle searches and searches for lower states under strain, in the DFT code, in which at least one calculation stopped for want of memory (255 atoms): 8,660 s on 32 vCPUs (AMD EPYC 9755).", "r²SCAN saddle searches and searches for lower states under strain, in the DFT code (255 atoms): 27,466 s on 32 vCPUs (AMD EPYC).", "HSE06 relaxation and search for lower states of the perfect supercell, in the DFT code (256 atoms): 110 s on one H100.", "HSE06 relaxation and search for lower states, in the DFT code (255 atoms): 361 s on one H100.", "HSE06 saddle search and search for lower states, in the DFT code (255 atoms): 262 s on one H100.", "PBEsol relaxation and search for lower states of the perfect supercell, in the DFT code (256 atoms): 418 s on 32 vCPUs (AMD EPYC 9755).", "PBEsol relaxation and search for lower states, in the DFT code (255 atoms): 998 s on 32 vCPUs (Intel Xeon 6975P-C).", "PBEsol saddle search and search for lower states, in the DFT code (255 atoms): 4,284 s on 32 vCPUs (AMD EPYC 9755).", "r²SCAN relaxation and search for lower states of the perfect supercell, in the DFT code, in which at least one calculation stopped for want of memory (384 atoms): 763 s on 32 vCPUs (AMD EPYC 9755).", "r²SCAN relaxation and search for lower states, in the DFT code, in which at least one calculation stopped for want of memory: 731 s on 32 vCPUs (AMD EPYC 9755)."]}